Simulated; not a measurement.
{"formula": "CaLaSi2", "space_group": "Pmc2_1", "property": "magnetic moments under pressure", "method": {"name": "r²SCAN, from cells of slightly less and more volume with the shape and atoms relaxed, at 0 K", "program": "dft", "known_error": "In our tests of r²SCAN on three strongly magnetic metals, the net moment's fall with pressure was within 12% of the measured one in two of them, but three times too small in YFe₂, and in 29 crystals whose d ln m/d ln V was 1 or more, another meta-GGA found no magnetic order in half, and typically differed by a factor of two in the rest."}, "caution": "The crystal's structure or ground state is in some doubt; see the notes after the results.", "structure": {"cell": {"a": 3.952, "b": 5.924, "c": 8.455}, "sites": [["Ca", "2a", 0, 0.1364, 0], ["La", "2b", 0.5, 0.3547, 0.3613], ["Si", "2a", 0, 0.3716, 0.6474], ["Si", "2b", 0.5, 0.1383, 0.7128]], "relaxed_in": "r²SCAN", "starting_structure": "a calculated one from the Alexandria database"}, "values": {"log_moment_slope_with_log_volume": 0.28, "hydrostatic_bulk_modulus_GPa": 64.6}, "ground_state": {"method": "r²SCAN", "program": "dft", "energy_above_hull_meV_per_atom": 37, "magnetic_order": "ferromagnetic", "kind_of_order_is_decided_in_this_method": false}, "notes_on_the_results": {"notes": ["With 2% less and more volume (steps of 0.02 in ln V), and the shape and atoms relaxed, in the same magnetic order, the pressure changes by +1.34 and −1.24 GPa, which is a bulk modulus of 64.6 GPa. Each 1% of volume changes a by 0.33%, b by 0.36% and c by 0.31%.", "The integral of the spin density's size, which is 0.13 μB per atom, changes by −0.36% when squeezed and by +0.75% when stretched, so d ln m/d ln V is 0.28. The net moment changes by −0.001 and +0.003 μB per formula unit.", "The remaining notes are on the crystal's structure and ground state.", "The magnetic order is undecided, since a rougher run with opposed spins, which are slight within the atomic spheres, ended near or below parallel spins and wasn't followed up. DFT often gives a metal weak moments that the real one lacks, so this one's may not be real."]}, "run_times": {"this_property": ["r²SCAN relaxation in a fixed cell, 6 runs (8 atoms, 432 k-points, spin-polarised): from 47 s (1 step) to 1.7 min (4 steps) on 16 vCPUs (Intel Xeon), summing to 7.2 min."]}}